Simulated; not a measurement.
{"formula": "Na4ZnP6O18·6H2O", "space_group": "P-1", "property": "relaxed structure and formation energy", "method": {"name": "r²SCAN", "program": "dft", "known_error": "On oxides and halides in our tests, it missed measured formation enthalpies by 0.07 eV per atom and volumes by 1% on average. Its competing phases and elements may have used any of our builds. Put on one zero, their energies agreed within 0.13 meV per atom in nine of ten, but about one magnetic run in fifty ended in another state."}, "notes": ["The hull is built from a list of measured and predicted phases of these elements, in the same method. Most of those were relaxed by a learned potential and then loosely by DFT, which in a few left the potential's cell as it was.", "The formation energy leaves out zero-point energy, which matters with so much hydrogen.", "A label such as Na1 counts that element's sites, in the structure's order.", "The formation energy is relative to bcc Na, hcp Zn, H₂ molecules, black P (measured enthalpies usually start from red P or else from white P, which lies higher) and O₂ molecules.", "Our list of phases has no other structure of this formula, so none was compared.", "The gap in r²SCAN is typically 20 to 30% too narrow, by our tests."], "values": {"formation_energy_eV_per_atom": -1.853, "energy_above_hull_meV_per_atom": 24, "cohesive_energy_eV_per_atom": 4.46, "band_gap_eV": 5.85, "gap_is_direct": false, "least_direct_gap_eV": 5.87, "density_g_per_cm3": 2.35, "volume_Å3_per_atom": 11.12, "magnetic_order": "none", "dimensions_of_bonding": 3, "is_polar": false, "nearest_neighbours_Å": {"H–O": 0.97, "P–O": 1.48, "Zn–O": 2.06, "Na–O": 2.33}, "neighbours": {"Na1": "6 O at 2.33 to 2.48 Å", "Na2": "5 O at 2.33 to 2.47 Å [NaO₅ square pyramid]", "Zn": "6 O (2 at 2.06, 2 at 2.10 and 2 at 2.11 Å) [ZnO₆ octahedron]", "H1, H2, H4, H5 and H6": "1 O at 0.97 to 0.98 Å, facing 1 O at 1.78 to 1.91 Å (O–H···O 160 to 178°)", "H3": "1 O at 0.99 Å, facing 1 O at 1.70 Å (O–H···O 171°)", "P1, P2 and P3": "4 O at 1.48 to 1.62 Å", "O1, O6 and O9": "2 P at 1.60 to 1.62 Å (126 to 134° apart)", "O2 and O5": "1 P at 1.49 to 1.50 Å, 1 Zn at 2.06 to 2.10 Å (P–O–Zn 128 to 133°) and 1 Na at 2.33 to 2.40 Å", "O3 and O7": "1 P at 1.49 to 1.50 Å and 2 Na at 2.37 to 2.48 Å", "O4": "1 P at 1.49 Å", "O8": "2 H at 0.98 and 0.99 Å (105° apart) and 1 Zn at 2.11 Å", "O10 and O11": "2 H at 0.97 to 0.98 Å (102 to 104° apart) and 2 Na at 2.33 to 2.47 Å (Na–O–Na 99°)", "O12": "1 P at 1.48 Å and 1 Na at 2.40 Å"}, "shortest_distances_of_other_pairs_Å": {"Na–Zn": 3.39, "Na–Na": 3.61}, "lowest_mixture_of_other_formulas": [{"formula": "Na(H3PO4)(H2PO4)", "space_group": "P2_1/c", "share_of_atoms": 0.511, "formation_energy_eV_per_atom": -1.775, "structure_is_from": "the Materials Project"}, {"formula": "NaH2PO4", "space_group": "P2_1/c", "share_of_atoms": 0.34, "formation_energy_eV_per_atom": -1.922, "structure_is_from": "the Materials Project"}, {"formula": "NaZn2(HPO4)(PO4)", "space_group": "P-1", "share_of_atoms": 0.149, "formation_energy_eV_per_atom": -2.126, "structure_is_from": "the Materials Project"}], "energy_above_that_mixture_meV_per_atom": 24}, "structure": {"cell": {"a": 7.351, "b": 9.092, "c": 9.225, "alpha": 64.41, "beta": 74.64, "gamma": 71.93}, "sites": [["Na", "2i", 0.1475, 0.1571, 0.5933], ["Na", "2i", 0.3692, 0.7823, 0.4771], ["Zn", "1a", 0, 0, 0], ["H", "2i", 0.2583, 0.4712, 0.4968], ["H", "2i", 0.3221, 0.7908, 0.0862], ["H", "2i", 0.1947, 0.687, 1.0771], ["H", "2i", 0.2858, 0.4184, 0.3555], ["H", "2i", 0.3407, 0.8427, 0.7938], ["H", "2i", 0.5204, 0.8911, 0.6707], ["P", "2i", 0.0418, 0.5664, 0.743], ["P", "2i", 0.1486, 0.1256, 0.2136], ["P", "2i", 0.3131, 0.2413, 0.8708], ["O", "2i", 0.014, 0.7038, 0.8188], ["O", "2i", 0.0594, 0.0033, 0.2046], ["O", "2i", 0.1141, 0.6409, 0.5647], ["O", "2i", 0.1348, 0.5018, 0.2031], ["O", "2i", 0.1791, 0.1649, 0.8424], ["O", "2i", 0.2184, 0.4361, 0.8333], ["O", "2i", 0.2312, 0.0769, 0.3631], ["O", "2i", 0.2372, 0.7937, 0.0181], ["O", "2i", 0.3167, 0.1741, 0.0626], ["O", "2i", 0.3256, 0.3781, 0.462], ["O", "2i", 0.3871, 0.8879, 0.6773], ["O", "2i", 0.4829, 0.7772, 0.2104]], "relaxed_in": "r²SCAN", "before_relaxation": {"source": "a measured one from the Crystallography Open Database", "space_group": "P-1", "cell": {"a": 7.418, "b": 9.127, "c": 9.284, "alpha": 64.33, "beta": 74.57, "gamma": 72.13}, "sites": [["Na", "2i", 0.1455, 0.1587, 0.5924], ["Na", "2i", 0.3687, 0.7835, 0.4726], ["Zn", "1a", 0, 0, 0], ["H", "2i", 0.297, 0.447, 0.463], ["H", "2i", 0.305, 0.803, 0.072], ["H", "2i", 0.31, 0.787, 0.931], ["H", "2i", 0.315, 0.409, 0.362], ["H", "2i", 0.349, 0.853, 0.756], ["H", "2i", 0.482, 0.894, 0.674], ["P", "2i", 0.0426, 0.5668, 0.742], ["P", "2i", 0.1446, 0.1271, 0.2134], ["P", "2i", 0.309, 0.2431, 0.8718], ["O", "2i", 0.0163, 0.7037, 0.8166], ["O", "2i", 0.0569, 0.0063, 0.2031], ["O", "2i", 0.115, 0.6402, 0.5649], ["O", "2i", 0.1324, 0.5, 0.2049], ["O", "2i", 0.1775, 0.1661, 0.8436], ["O", "2i", 0.2163, 0.437, 0.8317], ["O", "2i", 0.2271, 0.0776, 0.3616], ["O", "2i", 0.2357, 0.7933, 0.0202], ["O", "2i", 0.3101, 0.1782, 0.0623], ["O", "2i", 0.3315, 0.3773, 0.4596], ["O", "2i", 0.3885, 0.8882, 0.6753], ["O", "2i", 0.4891, 0.7756, 0.2075]]}}, "measured": ["The calculation began from the structure of COD 4030740 (Abid et al., European Journal of Solid State and Inorganic Chemistry 32, 927, 1995)."], "notes_on_the_results": {"notes": ["DFT reaches this structure both by itself and after a learned potential has taken the relaxation's first steps. No distortion of lower symmetry was looked for, except any that an order of spins or orbitals brings, so the crystal may be unstable against one.", "Through its 6 O, Na1 shares edges with 1 Na and 1 Zn, and corners with 2 Na (Na–O–Na 99 to 105°) and 4 P. Through its 5 O, Na2 shares an edge with 1 Na, and corners with 2 Na (Na–O–Na 99 to 105°) and 3 P. Through its 6 O, Zn shares edges with 2 Na, and corners with 4 P. Through its 4 O, P1 shares corners with 2 Na and 2 P (P–O–P 126 to 134°). Through its 4 O, P2 shares corners with 3 Na, 1 Zn and 2 P (P–O–P 126 to 130°). Through its 4 O, P3 shares corners with 2 Na, 1 Zn and 2 P (P–O–P 130 to 134°).", "The relaxed crystal is itself among the listed phases, one from the Materials Project, and the Materials Project or the COD lists a sample in its space group.", "No moments survive from a start with parallel spins.", "The band gap is indirect, from the zone-boundary point k = (0, 0.5, 0) to Γ. The least direct gap lies at Γ. Here k is in the reciprocal axes of the conventional cell."]}, "run_times": {"relaxation_and_ground_state": ["The learned potential PET-MAD, first guess at the structure, which DFT may not use (47 atoms): 20 s on 4 vCPUs (Intel Xeon).", "r²SCAN single point, 3 runs (47 atoms): from 20 s (3×3×3 k-mesh, spin-polarised) to 23 s (80 k-points) on 16 vCPUs (AMD EPYC), summing to 63 s.", "r²SCAN relaxation, 2 runs (47 atoms): 30 s (3×3×3 k-mesh, 9 steps) and 46 s (12 k-points, 19 steps) on 16 vCPUs (AMD EPYC).", "r²SCAN single point with band energies, 2 runs (47 atoms, 3×3×3 k-mesh): 22 s (bands at 29 k-points) and 40 s (bands at 92 k-points) on 16 vCPUs (AMD EPYC).", "Together these used 55 vCPU-minutes."]}}